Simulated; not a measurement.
{"material": "amorphous SiO₂/largely crystalline HfO₂ with an oxide layer of 50% B and 50% Mo", "family": "dipole layers between amorphous silica and largely crystalline hafnia", "design": {"dopant": "Mo", "codopant": "B", "share": 50}, "added_cations_1e14_per_cm2": {"B": 3.63, "Mo": 3.63}, "method": "Learned potentials made this structure. NEP89 quenched the two films, and PET-MAD relaxed them, and then, with every mass set to 25 u, melted the middle of the stack at 5000 K, held it at 3200 K for 4.5 ps, cooled it to 1400 K in 9 ps and then to 100 K, and relaxed it. r²SCAN at 500 eV (PAW, Γ point, dipole correction) then relaxed it for up to 12 steps, towards 0.12 eV/Å. Atoms tagged 0 stayed where the potentials put them, and those tagged 2 moved as one body. The undoped stacks' and crystalline oxides' values were calculated beforehand in the DFT code, with the same PAW files. A threshold shift is the vacuum step of a blank, which is the same stack with a layer of HfO₂, less this stack's.", "check_against_measurements": "This method missed its check: for six elements, differences between mean shifts were 0.32 V off, where 0.25 was allowed and predicting no change gives 0.44. That supports a large change's direction, and not its size. The other quantities are unchecked. No measured shift was compared for B. No measured shift was compared for Mo.", "limits": "There is no silicon channel, gate metal or fixed charge, and the layer was put at the interface by hand. The potentials have no explicit long-range electrostatics. PET-MAD's energies favour large dipoles more than r²SCAN's do, so it probably exaggerates differences between layers. The slab's free faces can set its gap. The melt's height is fixed by an assumed volume for each oxide, which the added thickness mostly repeats.", "note": "This is one small glass. Its step scatters from glass to glass by 0.6 to 1.2 V, depending on the layer, so only the mean of many is a prediction. A state's shares are as the DFT code divides it among the atoms, and another division would give other shares.", "zero_of_the_shifts": "The blank only adds HfO₂ to HfO₂, which should shift nothing, yet its vacuum step lies 0.26 ± 0.05 V from that of the stack with no layer, for an unknown cause. So the zero of these shifts is unsure by about that much, and those from the blank were mostly more negative than the measured ones. This layer's mean shift is negative from the blank and positive from the stack with no layer, so the calculation doesn't show which way it moves a threshold.", "threshold_shift_of_all_cells_V": {"mean": -0.224, "standard_error": 0.072, "cells": 122, "mean_from_the_stack_with_no_layer": 0.048}, "r2SCAN": {"vacuum_step_hafnia_less_silica_eV": -1.924, "slab_gap_eV": 1.982, "highest_filled_state_shares": {"O": 0.95, "Si": 0.0, "Hf": 0.03, "B": 0.01, "Mo": 0.01}, "lowest_empty_state_shares": {"O": 0.37, "Si": 0.0, "Hf": 0.06, "B": 0.0, "Mo": 0.57}, "threshold_shift_V": 0.948, "largest_force_left_eV_per_angstrom": 0.116, "dopants": {"B": {"effective_coordination_number": 3.21, "oxygen_bond_angstrom": 1.395, "share_of_its_oxygens_on_Si": 0.09, "share_of_its_oxygens_on_Hf": 0.64}, "Mo": {"effective_coordination_number": 4.36, "oxygen_bond_angstrom": 1.815, "share_of_its_oxygens_on_Si": 0.21, "share_of_its_oxygens_on_Hf": 0.53}}, "Si_O_Si_bridges": 45, "oxygens_on_one_Si": 6, "O_O_bonds": 0}, "structure_from_the_learned_potentials": {"cell_angstrom": [10.5, 10.5, 30.0], "elements": "O O O O O O Si O Si Si Si O O O O O Si Si Si O O O O O O Si Si Si O O O Si O O O O Si O O O O Si O O O O Si Si O O Si Si O O Si O O O O O Si Si Si Si O O O Si O O O Si O O Hf O O Hf O Hf O O O Hf O Hf O O O O Hf O Hf Hf Hf Hf O O O O O O Hf O O O Hf O Hf O O O O Hf O O Hf Hf O O O Hf O O Hf O Hf O O O Hf Hf O O O Hf Hf O O O O Hf O O B O O Mo O O O O O O O O Mo O O B O Mo O B O B Mo O O O", "tags": "10111001101101000101001001100010000101111001000010001111001111100101010121112212222122111221211121121122211112112222121221122112211122122111222111111111111111111111111111", "positions_angstrom": [[7.717, 2.421, 10.094], [5.072, 6.774, 6.593], [5.112, 6.723, 10.168], [7.735, 4.36, 11.644], [0.681, 8.407, 12.045], [7.881, 7.636, 6.255], [1.552, 8.604, 6.598], [2.263, 8.355, 14.305], [4.595, 5.258, 9.717], [4.148, 9.952, 6.43], [7.573, 9.913, 11.219], [6.773, 8.531, 11.106], [2.979, 3.093, 6.5], [2.91, 2.487, 12.183], [3.766, 5.393, 8.322], [9.77, 1.144, 8.687], [4.413, 2.364, 6.731], [2.185, 9.932, 14.518], [8.202, 1.289, 9.091], [5.929, 4.313, 9.576], [1.189, 4.68, 8.082], [5.832, 3.13, 6.423], [1.043, 0.597, 11.846], [2.469, 7.542, 7.462], [9.342, 5.638, 5.534], [0.63, 6.818, 11.724], [2.643, 0.926, 11.919], [9.357, 4.074, 5.981], [6.7, 7.83, 8.447], [0.802, 9.751, 7.461], [1.029, 6.524, 10.154], [0.252, 5.694, 8.943], [4.373, 0.968, 5.883], [9.897, 6.681, 7.942], [2.63, 5.498, 5.999], [7.818, 6.424, 10.137], [3.447, 0.871, 8.884], [6.738, 0.431, 12.148], [0.43, 9.677, 9.868], [5.512, 2.901, 11.692], [9.646, 6.215, 12.004], [7.42, 2.819, 6.703], [1.883, 1.278, 8.701], [3.686, 4.625, 10.901], [0.444, 3.66, 5.893], [4.423, 2.023, 8.32], [1.805, 4.212, 6.625], [0.62, 0.262, 8.701], [3.028, 0.153, 13.331], [3.784, 10.035, 8.023], [9.432, 7.019, 6.402], [6.34, 7.835, 6.869], [3.046, 6.021, 15.016], [9.738, 4.761, 9.827], [6.57, 7.395, 9.985], [1.556, 6.222, 12.914], [8.34, 2.939, 5.295], [7.462, 1.465, 7.636], [0.619, 10.368, 14.797], [3.482, 0.556, 10.532], [4.086, 3.592, 12.104], [8.739, 5.406, 10.94], [1.78, 6.812, 14.422], [3.541, 6.37, 7.048], [8.438, 3.956, 7.379], [7.674, 10.402, 9.69], [2.795, 9.296, 5.725], [6.698, 3.474, 10.756], [5.598, 9.187, 6.305], [9.087, 9.916, 11.82], [0.24, 7.899, 5.859], [0.15, 9.795, 11.441], [7.899, 3.102, 22.687], [6.808, 4.737, 21.084], [4.868, 8.322, 19.376], [5.897, 3.291, 19.486], [7.898, 10.103, 22.687], [4.06, 1.349, 23.184], [5.021, 7.711, 15.079], [1.395, 6.598, 24.279], [7.942, 1.351, 24.644], [10.427, 6.6, 22.885], [10.426, 3.099, 22.887], [7.57, 2.85, 20.61], [2.689, 4.848, 24.655], [1.395, 3.098, 24.28], [1.176, 8.318, 20.514], [0.514, 6.697, 15.441], [9.046, 1.325, 21.041], [7.942, 4.85, 24.642], [6.649, 3.097, 24.274], [3.852, 8.564, 21.138], [9.312, 4.849, 23.171], [4.918, 1.326, 19.24], [0.668, 6.492, 20.711], [10.195, 1.205, 19.338], [0.249, 1.348, 24.7], [3.622, 6.653, 19.285], [5.43, 1.555, 17.235], [5.503, 1.347, 24.705], [10.478, 1.404, 17.114], [6.444, 8.176, 20.69], [1.395, 10.097, 24.28], [0.248, 4.849, 24.701], [2.649, 6.602, 22.698], [0.667, 3.21, 19.406], [6.803, 6.136, 17.258], [9.443, 5.308, 20.918], [7.664, 9.906, 20.577], [10.425, 10.098, 22.888], [4.397, 4.794, 20.667], [1.218, 10.252, 18.53], [5.173, 10.098, 22.892], [6.649, 6.597, 24.273], [2.69, 1.351, 24.656], [5.502, 8.347, 24.705], [7.524, 9.172, 17.417], [9.312, 1.348, 23.172], [3.791, 1.328, 21.072], [2.647, 3.103, 22.696], [7.9, 6.602, 22.686], [7.746, 6.619, 20.536], [7.346, 3.022, 15.908], [2.69, 8.35, 24.653], [4.061, 8.348, 23.182], [9.012, 8.23, 21.106], [9.782, 6.994, 16.936], [5.502, 4.848, 24.704], [7.941, 8.35, 24.641], [5.721, 6.338, 13.029], [2.396, 9.898, 20.57], [2.395, 2.832, 20.517], [0.248, 8.347, 24.702], [5.173, 3.098, 22.892], [6.198, 9.644, 15.894], [6.649, 10.097, 24.274], [9.313, 8.348, 23.171], [6.322, 9.954, 18.901], [6.504, 1.17, 20.69], [6.187, 5.704, 19.155], [5.174, 6.597, 22.89], [4.06, 4.848, 23.183], [2.647, 10.104, 22.697], [2.149, 5.11, 20.446], [6.125, 0.199, 13.336], [4.24, 4.294, 13.545], [2.569, 10.268, 16.128], [6.68, 1.476, 15.97], [5.86, 5.215, 15.743], [1.22, 1.139, 20.702], [6.048, 1.254, 14.221], [5.652, 9.454, 13.623], [8.651, 5.158, 17.413], [8.273, 7.413, 18.626], [5.835, 7.801, 17.651], [8.067, 0.537, 16.602], [10.102, 4.223, 18.23], [8.798, 2.886, 18.91], [3.348, 2.526, 18.895], [3.422, 5.608, 20.066], [8.868, 10.208, 19.003], [4.85, 5.906, 14.406], [0.252, 5.998, 18.647], [5.615, 8.924, 14.894], [8.006, 7.423, 16.137], [5.774, 4.626, 20.051], [0.743, 10.39, 16.753], [0.4, 3.928, 16.803], [3.78, 10.024, 19.064], [10.017, 9.013, 16.903]]}, "structure_after_r2SCAN": {"cell_angstrom": [10.5, 10.5, 30.0], "elements": "O O O O O O Si O Si Si Si O O O O O Si Si Si O O O O O O Si Si Si O O O Si O O O O Si O O O O Si O O O O Si Si O O Si Si O O Si O O O O O Si Si Si Si O O O Si O O O Si O O Hf O O Hf O Hf O O O Hf O Hf O O O O Hf O Hf Hf Hf Hf O O O O O O Hf O O O Hf O Hf O O O O Hf O O Hf Hf O O O Hf O O Hf O Hf O O O Hf Hf O O O Hf Hf O O O O Hf O O B O O Mo O O O O O O O O Mo O O B O Mo O B O B Mo O O O", "tags": "10111001101101000101001001100010000101111001000010001111001111100101010121112212222122111221211121121122211112112222121221122112211122122111222111111111111111111111111111", "positions_angstrom": [[7.797, 2.448, 10.079], [5.072, 6.774, 6.593], [5.173, 6.704, 10.186], [7.746, 4.374, 11.629], [0.731, 8.346, 12.06], [7.881, 7.636, 6.255], [1.552, 8.604, 6.598], [2.718, 8.268, 14.021], [4.64, 5.256, 9.693], [4.148, 9.952, 6.43], [7.649, 9.895, 11.222], [6.802, 8.543, 11.108], [2.979, 3.093, 6.5], [2.994, 2.507, 12.221], [3.766, 5.393, 8.322], [9.77, 1.144, 8.687], [4.413, 2.364, 6.731], [2.654, 9.809, 14.409], [8.202, 1.289, 9.091], [5.988, 4.33, 9.522], [1.189, 4.68, 8.082], [5.832, 3.13, 6.423], [1.187, 0.516, 11.951], [2.469, 7.542, 7.462], [9.342, 5.638, 5.534], [0.735, 6.762, 11.71], [2.771, 0.936, 11.923], [9.357, 4.074, 5.981], [6.7, 7.83, 8.447], [0.802, 9.751, 7.461], [1.06, 6.522, 10.121], [0.252, 5.694, 8.943], [4.373, 0.968, 5.883], [9.897, 6.681, 7.942], [2.63, 5.498, 5.999], [7.914, 6.488, 10.189], [3.447, 0.871, 8.884], [6.838, 0.409, 12.172], [0.508, 9.705, 9.901], [5.565, 2.809, 11.565], [9.776, 6.115, 12.044], [7.42, 2.819, 6.703], [1.883, 1.278, 8.701], [3.767, 4.61, 10.896], [0.444, 3.66, 5.893], [4.423, 2.023, 8.32], [1.805, 4.212, 6.625], [0.62, 0.262, 8.701], [3.367, 0.162, 13.24], [3.784, 10.035, 8.023], [9.432, 7.019, 6.402], [6.34, 7.835, 6.869], [3.501, 5.991, 14.85], [9.746, 4.757, 9.823], [6.621, 7.397, 9.992], [1.801, 6.152, 12.776], [8.34, 2.939, 5.295], [7.462, 1.465, 7.636], [1.109, 10.232, 14.801], [3.538, 0.584, 10.511], [4.209, 3.568, 12.074], [8.793, 5.408, 10.967], [2.225, 6.742, 14.233], [3.541, 6.37, 7.048], [8.438, 3.956, 7.379], [7.7, 10.404, 9.701], [2.795, 9.296, 5.725], [6.749, 3.483, 10.703], [5.598, 9.187, 6.305], [9.171, 9.894, 11.814], [0.24, 7.899, 5.859], [0.252, 9.763, 11.479], [8.761, 2.907, 22.643], [7.617, 4.551, 21.056], [5.692, 8.111, 19.358], [6.7, 3.093, 19.484], [8.76, 9.908, 22.643], [4.922, 1.153, 23.14], [5.514, 7.575, 15.135], [2.257, 6.402, 24.235], [8.804, 1.155, 24.6], [11.289, 6.404, 22.841], [11.288, 2.904, 22.843], [8.377, 2.653, 20.591], [3.551, 4.653, 24.611], [2.257, 2.902, 24.236], [2.023, 8.162, 20.485], [1.052, 6.604, 15.338], [9.878, 1.148, 21.018], [8.804, 4.655, 24.598], [7.511, 2.902, 24.23], [4.69, 8.382, 21.101], [10.174, 4.653, 23.127], [5.74, 1.121, 19.234], [1.464, 6.35, 20.652], [11.011, 1.045, 19.31], [1.111, 1.153, 24.656], [4.394, 6.462, 19.292], [6.236, 1.386, 17.256], [6.364, 1.152, 24.661], [11.176, 1.261, 17.12], [7.283, 7.966, 20.67], [2.257, 9.902, 24.236], [1.11, 4.654, 24.657], [3.51, 6.406, 22.654], [1.486, 3.05, 19.337], [7.463, 5.866, 17.168], [10.272, 5.108, 20.863], [8.512, 9.692, 20.523], [11.287, 9.902, 22.844], [5.193, 4.599, 20.664], [1.974, 10.065, 18.453], [6.035, 9.903, 22.848], [7.511, 6.402, 24.229], [3.552, 1.156, 24.612], [6.364, 8.152, 24.661], [8.246, 8.955, 17.316], [10.174, 1.153, 23.128], [4.62, 1.139, 21.038], [3.509, 2.907, 22.652], [8.762, 6.407, 22.642], [8.563, 6.409, 20.474], [8.086, 2.874, 15.877], [3.552, 8.155, 24.609], [4.923, 8.152, 23.138], [9.886, 8.0, 21.045], [10.458, 6.798, 16.931], [6.364, 4.652, 24.66], [8.803, 8.154, 24.597], [6.219, 6.266, 13.042], [3.238, 9.73, 20.535], [3.215, 2.665, 20.472], [1.11, 8.152, 24.658], [6.035, 2.903, 22.848], [6.88, 9.439, 15.845], [7.511, 9.902, 24.23], [10.175, 8.153, 23.127], [7.135, 9.716, 18.868], [7.339, 0.95, 20.651], [6.952, 5.508, 19.125], [6.036, 6.402, 22.846], [4.922, 4.652, 23.139], [3.509, 9.909, 22.653], [2.932, 4.922, 20.443], [6.365, 0.161, 13.414], [4.616, 4.258, 13.475], [3.144, 10.04, 15.991], [7.411, 1.326, 15.937], [6.33, 5.06, 15.73], [2.055, 0.966, 20.652], [6.491, 1.189, 14.321], [5.855, 9.438, 13.739], [9.36, 4.939, 17.479], [9.036, 7.253, 18.593], [6.586, 7.565, 17.599], [8.787, 0.321, 16.487], [10.872, 4.067, 18.222], [9.599, 2.71, 18.914], [4.168, 2.333, 18.87], [4.208, 5.416, 20.073], [9.671, 10.077, 18.968], [5.329, 5.804, 14.386], [1.042, 5.844, 18.607], [6.078, 8.799, 14.943], [8.681, 7.147, 16.106], [6.575, 4.434, 20.032], [1.358, 10.21, 16.723], [1.122, 3.803, 16.759], [4.598, 9.823, 19.022], [10.642, 8.809, 16.909]]}, "run_times": ["melt and quench of 2 cells with the learned potential PET-MAD, 64 runs (170 atoms): 2,168 to 5,358 s each on 4 vCPUs (AMD EPYC, Intel Xeon).", "r²SCAN relaxation, 128 runs (170 atoms): 112 to 1,341 s each on 16 vCPUs (AMD EPYC, Intel Xeon).", "HSE06 single point, 4 runs (170 atoms): 652 to 922 s each on 16 vCPUs (AMD EPYC, Intel Xeon)."]}